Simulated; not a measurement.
{"formula": "TiCu2Ga3", "space_group": "Cmmm", "property": "optical response and colour of a metal", "method": {"name": "r²SCAN", "program": "dft", "known_error": "In our tests on 21 metals, its reflectance near 633 nm missed the measured one by 4 percentage points in the median, but by 19 to 28 in copper, TiN and AuAl₂, and in an earlier test by 38 in VN."}, "notes": ["The spectrum is that of independent particles, without local fields or spin–orbit coupling. The free electrons' damping isn't calculated, but taken as 0.1 eV. The transitions between bands are smeared by 0.1 eV, and their lifetimes, which would smooth peaks and dips, are left out.", "A reflectance is a flat surface's at normal incidence, and the colour is that of its mirror reflection in daylight. They and ε are means over polarisations. The film is free-standing and has that mean ε, and the sunlight is AM1.5G. The sphere is far smaller than the wavelength, and a value for a range is a mean over photon energy.", "r²SCAN puts the filled d bands of Cu too high, so any transitions from them begin too low, in a true metal by some tenths of an eV.", "The lowest plasmon is taken as the first energy at which ε₁ rises through zero with an ε₂ under 2, or under 5 if that zero is sharp. The strongest peak of energy loss can lie far higher. Over 8 eV ε₁ often grazes zero, so the plasmon can be many eV wide, and another zero could have counted. Its energy hasn't been tested against measurement."], "values": {"unscreened_plasma_energy_of_free_electrons_eV": 5.33, "least_unscreened_plasma_energy_over_polarisations_eV": 3.55, "polarisation_of_plasmon_and_onset": "along c", "lowest_plasmon_eV": 15.41, "interband_onset_eV": null, "reflectance_percent": {"450 nm": 54, "550 nm": 51, "633 nm": 52, "650 nm": 53}, "permittivity_at_633_nm": {"ε1": 6.2, "ε2": 22}, "interband_ε2": {"0.5 eV": 36, "0.75 eV": 21, "1 eV": 22, "1.25 eV": 24, "1.5 eV": 18, "2 eV": 21, "3 eV": 21, "5 eV": 9.7}, "colour_CIELAB": {"L*": 77, "a*": 1, "b*": -2, "C*": 3}, "sunlight_absorbed_by_an_opaque_piece_percent": 42, "daylight_through_a_10_nm_film_percent": 20, "width_of_hyperbolic_range_eV": 0.0, "absorption_of_a_small_sphere_in_water_um2_per_um3": {"400 to 700 nm": 11, "700 to 1350 nm": 5.9}, "mean_interband_ε2_from_800_to_2500_nm": 23}, "structure": {"cell": {"a": 3.811, "b": 11.663, "c": 3.783}, "sites": [["Ti", "2a", 0, 0, 0], ["Cu", "4i", 0, 0.3205, 0], ["Ga", "2c", 0.5, 0, 0.5], ["Ga", "4j", 0, 0.1675, 0.5]], "relaxed_in": "r²SCAN", "starting_structure": "a calculated one from the Alexandria database"}, "ground_state": {"method": "r²SCAN", "program": "dft", "energy_above_hull_meV_per_atom": 66, "magnetic_order": "none"}, "notes_on_the_results": {"notes": ["The free electrons' plasma energy is 5.33 eV (5.3 along a, 3.6 along b and 6.7 along c). The plasmon is given for light polarised along c, where the crystal conducts best. That polarisation's ε₁ first rises through zero at 1.56 eV, but with an ε₂ of 15 that is too damped to count as a plasmon. The lowest zero that is sharp, or has little loss, is the plasmon at 15.41 eV.", "Up to 8 eV, the mean ε₂ of the transitions between bands has a local peak of 23 at 2.6 eV. For light polarised along c, the ε₂ of the transitions between bands is already over 1 at 0.3 eV, the lowest energy that is looked at, so no onset is given. A clear window, in which it stays under 1 just above the plasmon, is looked for only where the plasmon lies under 5 eV.", "At 633 nm, by axis, ε is 2.8 + 16i along a, 16 + 31i along b and −0.31 + 18i along c. Depending on the polarisation, it reflects 48% along a, 56% along b and 53% along c, a contrast of 8 points.", "The absorption of a small sphere of it in water has no strong, clear peak between 0.5 and 5 eV, but rises to 53 μm² per μm³ by 5 eV. The sphere's plasmon needs ε₁ near −3.5 and a small ε₂.", "From 0.75 eV to 1.56 eV, ε₁ is negative for one polarisation and positive for another, and that is the widest of several such stretches. But to count as hyperbolic it has to be larger in size than ε₂ in both, and no such range is 0.05 eV wide. Within that stretch it comes nearest at 1.00 eV, where ε is −11 + 25i along a, 16 + 31i along b and −23 + 18i along c."]}, "run_times": {"this_property": ["r²SCAN single point with independent-particle optics (6 atoms, 672 k-points, 336-point k-mesh for the optics, 78 bands, k·p interpolation between the k-points): 51 s on 4 vCPUs (AMD EPYC)."]}}